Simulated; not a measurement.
{"formula": "MgAu3Zn", "space_group": "P2_1/m", "property": "orbital make-up of the electronic states", "method": {"name": "r²SCAN, with Löwdin's projections of the states", "program": "our DFT code", "known_error": "In our tests on 61 crystals, our DFT code and VASP agreed within 0.05 eV on a centre and 1 point on a share nine times in ten, but another choice of orbitals often changes a share by 10 to 60% of itself, and typically moves a centre by 0.1 eV, or by 0.3 for an early metal's d and 0.7 for a metal's p."}, "notes": ["Our DFT code projects the states on free atoms' orbitals, made orthogonal by Löwdin's method, and our own script averages over energy, so counts and shares are approximate.", "A shell's centre is the mean energy of the middle 80% of its filled states, over all its element's atoms, and its marks are the means around their 10% and 90% points. Its count includes its share of the bonds, so a formally empty shell has one too.", "In our tests against measurement (in arXiv:1505.05245 and arXiv:2007.11150), r²SCAN put the d states of Zn and Cd 1.6 to 3.2 eV too high.", "Energies are from the Fermi level, and states are counted down to −12 eV, or −17 for Zn 3d. A shell may have gaps between its marks, so its centre is a mean and needn't be a level. Weight in a distant band can pull a mark far out, and the centre too.", "Densities of states are of both spins, and are converged to about 5%, except beside narrow peaks and in dips. Those at the Fermi level are averaged over about 0.1 eV, so beside a steep edge they take in its tail.", "These states are calculated without spin–orbit coupling, which would split Au 5d."], "caution": "Some of these results are doubtful; see the notes after them.", "values": {"filled_shells": {"Au 5d": {"electrons_per_atom": 9.8, "centre_eV": -4.85, "lower_mark_eV": -6.5, "upper_mark_eV": -3.2}, "Zn 3d": {"electrons_per_atom": 10.0, "centre_eV": -7.71, "lower_mark_eV": -7.9, "upper_mark_eV": -6.7}}, "states_at_the_fermi_level_per_eV_per_atom": 0.23, "mean_states_per_eV_per_atom_in_ranges_from_the_fermi_level": {"−1.5 to 0 eV": 0.27, "−0.3 to 0 eV": 0.25, "0 to 0.3 eV": 0.23, "0 to 1.5 eV": 0.24}, "shares_at_the_fermi_level_percent": {"Au 5d": 13, "the rest": 87}, "states_at_the_fermi_level_per_eV_per_atom_of_its_element": {"Au 5d": 0.049, "Zn 3d": 0.004}}, "structure": {"cell": {"a": 4.828, "b": 4.727, "c": 7.706, "beta": 108.25}, "sites": [["Mg", "2e", 0.1989, 0.25, 0.2986], ["Au", "2e", 0.6045, 0.25, 0.1109], ["Au", "2e", 0.7913, 0.25, 0.4985], ["Au", "2e", 0.9927, 0.25, 0.8869], ["Zn", "2e", 0.4048, 0.25, 0.7133]], "relaxed_in": "r²SCAN", "starting_structure": "a calculated one from the Alexandria database"}, "ground_state": {"method": "r²SCAN", "program": "our DFT code", "energy_above_hull_meV_per_atom": 12, "magnetic_order": "none"}, "notes_on_the_results": {"notes": ["Within 1.5 eV of the Fermi level the density of states, per eV and atom and averaged over about 0.1 eV, is highest (0.29) at −1.30 eV. Within 1.5 eV of the Fermi level it is lowest (0.22) at +1.45 eV.", "The rest of the states lies in shells that aren't named, such as most elements' outer s, or in no orbital, as between the atoms. At the Fermi level it is so large that the named shells are a poor description. Most metals' empty p shells aren't projected on, so their neighbours' counts and shares take in part of that weight.", "The remaining notes are on the crystal's structure and ground state.", "The crystal's relaxation began in space group P-1 with 10 atoms in the primitive cell, and ended within 0.03 Å of the higher symmetry of space group P2_1/m."]}, "run_times": {"this_property": ["Our DFT code, r²SCAN single point with density of states (10 atoms, 320 k-points, 1,764-point k-mesh for the density of states): 57 s on 16 vCPUs (AMD EPYC)."]}}